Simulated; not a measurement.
{"formula": "Ca8N", "space_group": "Fm-3m", "property": "orbital make-up of the electronic states", "method": {"name": "r²SCAN, with Löwdin's projections of the states", "program": "our DFT code", "known_error": "In our tests on 61 crystals, our DFT code and VASP agreed within 0.05 eV on a centre and 1 point on a share nine times in ten, but another choice of orbitals often changes a share by 10 to 60% of itself, and typically moves a centre by 0.1 eV, or by 0.3 for an early metal's d and 0.7 for a metal's p."}, "notes": ["Our DFT code projects the states on free atoms' orbitals, made orthogonal by Löwdin's method, and our own script averages over energy, so counts and shares are approximate.", "A shell's centre is the mean energy of the middle 80% of its filled states, over all its element's atoms, and its marks are the means around their 10% and 90% points. Its count includes its share of the bonds, so a formally empty shell has one too.", "What a shell has below the lowest energy that is counted, as in the 2s bands of N, O and F, is left out, so its count can be short.", "Energies are from the Fermi level, and states are counted down to −12 eV. A shell may have gaps between its marks, so its centre is a mean and needn't be a level. Weight in a distant band can pull a mark far out, and the centre too.", "Densities of states are of both spins, and are converged to about 5%, except beside narrow peaks and in dips. Those at the Fermi level are averaged over about 0.1 eV, so beside a steep edge they take in its tail.", "The rest of the states lies in shells that aren't named, such as most elements' outer s, or in no orbital, as between the atoms. Most metals' empty p shells aren't projected on, so their neighbours' counts and shares take in part of that weight.", "The empty d shell of Ca is projected on for the shares, and not for the counts.", "The d shell of Ca is wide enough to take in part of the neighbours' states, so its weight at the Fermi level can be too high."], "caution": "The crystal's structure or ground state is in some doubt; see the notes after the results.", "structure": {"cell": {"a": 10.872}, "sites": [["Ca", "8c", 0.25, 0.25, 0.25], ["Ca", "24e", 0.2289, 0, 0], ["N", "4a", 0, 0, 0]], "relaxed_in": "r²SCAN", "starting_structure": "a calculated one, made by putting other elements into a structure from the Materials Project or the Crystallography Open Database and relaxing it with the learned potential PET-OMat"}, "values": {"filled_shells": {"N 2p": {"electrons_per_atom": 4.9, "centre_eV": -2.84, "lower_mark_eV": -3.3, "upper_mark_eV": -1.5}}, "states_at_the_fermi_level_per_eV_per_atom": 0.73, "mean_states_per_eV_per_atom_in_ranges_from_the_fermi_level": {"−1.5 to 0 eV": 0.62, "−0.3 to 0 eV": 0.89, "0 to 0.3 eV": 0.56, "0 to 1.5 eV": 1.25}, "shares_at_the_fermi_level_percent": {"Ca 3d": 69, "N 2p": 2, "the rest": 30}, "states_at_the_fermi_level_per_eV_per_atom_of_its_element": {"Ca 3d": 0.56, "N 2p": 0.11}}, "ground_state": {"method": "r²SCAN", "program": "our DFT code", "energy_above_hull_meV_per_atom": 51, "magnetic_order": "ferromagnetic"}, "notes_on_the_results": {"notes": ["Within 1.5 eV of the Fermi level the density of states, per eV and atom and averaged over about 0.1 eV, is highest (1.97) at +1.00 eV. Within 1.5 eV of the Fermi level it is lowest (0.39) at −1.40 eV.", "The remaining notes are on the crystal's structure and ground state.", "The crystal's relaxation moved far from the starting structure.", "The crystal's relaxation began in space group I4/mmm with 9 atoms in the primitive cell, and ended within 0.03 Å of the higher symmetry of space group Fm-3m.", "DFT often gives a metal weak moments that the real one lacks, so this one's may not be real."]}, "run_times": {"this_property": ["Our DFT code, r²SCAN single point with density of states, 8 runs (9 atoms, 12×12×12 k-mesh for the density of states, spin-polarised): from 62 s (7×7×7 k-mesh) to 1.9 min (10×10×10 k-mesh) on 16 vCPUs (AMD EPYC), summing to 11 min.", "Of these, the runs added for the analysis of the shells (methods run: r²SCAN) used 90 vCPU-minutes.", "Of these, the runs added for the analysis of the Fermi level (methods run: r²SCAN) used 87 vCPU-minutes.", "A calculation may also rest on runs that weren't added for it."]}}